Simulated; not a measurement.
{"material": "monolayer SnS on Y(0001)", "family": "contacts to monolayer semiconductors", "design": {"channel": "SnS", "contact": "Y", "face": null}, "system": "monolayer SnS on Y(0001)", "channel": "SnS", "contact": "Y", "contact_structure": "hcp", "contact_face": "(0001)", "method": "One unstrained sheet on a slab of the contact, relaxed in r²SCAN+rVV10 by our DFT code, with 0.1 eV of Gaussian smearing, from a structure that the learned potential PET-MAD had chosen and relaxed. The Fermi level and the electrostatic potential are from r²SCAN+rVV10 single points in our DFT code. The work of separation is from r²SCAN+rVV10 single points on the whole and its two parts, in our DFT code. The free sheet's HSE06 band edges, from our DFT code, with corrections for spin–orbit coupling and the k-mesh from r²SCAN+rVV10 in VASP 6.6.1 (our patched build), are placed by the electrostatic potential at the sheet's innermost atoms. The values are the cells' weighted mean.", "check_against_measurements": {"summary": "Against published spectra of 18 monolayers on clean conductors (such as those of Bruix et al.), hole barriers were 0.20 eV off (root mean square, and 0.64 at worst), and the change from one channel to another 0.13 eV off, while three monolayer transistors' electron barriers (Xing et al. and Liu et al.) were 0.16 to 0.63 eV under the calculated ones. The change from one contact to another is much less sure: in those spectra it was 0.23 eV off, no better than predicting no change (0.20), and in devices, mostly of thicker flakes that were calculated as one sheet, it was 0.34 eV off against 0.42, a gain that rests on one laboratory's series, with only 5 of 14 large calculated changes measured at half their size or more. One more measured contact gave no result, as its relaxation didn't settle. A later comparison, with one spectrum each of MoSSe, WSSe, PtTe₂, phosphorene, arsenene and PbI₂ (such as that of Sakano et al.), was worse: their hole barriers were 0.38 eV off (0.73 for phosphorene), and a change of channel 0.41 eV, against 0.73 for predicting none. Beyond those, only the dichalcogenides of Mo and W, PtSe₂, InSe and GaSe were compared. The other properties, the metallic compounds and most of the other contacts weren't.", "properties": {"electron barrier": {"bar": "missed, with an error of 0.23 eV in a change of contact in spectra, against 0.20 for predicting no change, though it met the bar in devices and, over all the spectra, for a change of channel", "least_change_taken_as_resolved": "0.45 eV"}, "hole barrier": {"bar": "missed, with an error of 0.23 eV in a change of contact in spectra, against 0.20 for predicting no change, though it met the bar in devices and, over all the spectra, for a change of channel", "least_change_taken_as_resolved": "0.45 eV"}}, "failed": {"a barrier's change between two contacts, against spectra": "an error in a change of 0.23 eV, against a bar of 0.40 and 0.20 for predicting no change, though it beat that against devices"}}, "limits": "This is an ideal, clean and static contact to an undoped sheet, unlike a metal that is evaporated straight onto one. The free sheet's edges are moved rigidly, which leaves out the contact's screening of the gap and the mixing of their states. Barriers read from transistors can be far lower. Only pure Fe, Co and Ni have spin, and no charge density wave is looked for, though a contact's free top layer can relax into one. The sheet can shift one thin slab's work function by up to about 0.3 eV.", "caution": "Some of these results are doubtful; see the notes after them.", "definitions": "The electron barrier is the sheet's conduction edge less the Fermi level, and the hole barrier the Fermi level less its valence edge. The spacing is between the two facing planes of atoms. Each element of the sheet's lower face counts as a plane of its own, and the spacing is to the mean height of whichever lies lower. The work of separation parts the two without letting either relax.", "free_sheet": {"structure": "puckered", "lattice_A": [3.959, 4.351], "ionisation_energy_eV": 5.134, "electron_affinity_eV": 2.996}, "values": {"electron_barrier_eV": 0.817, "hole_barrier_eV": 1.321, "work_function_of_slab_underside_eV": 3.367, "vacuum_level_change_on_adding_sheet_eV": 0.781, "rigid_work_of_separation_J_per_m2": 4.296, "spacing_between_outer_planes_A": 1.981}, "cells": [{"contact_thickness": "4 planes", "contact_strains": [0.0048, -0.0194], "area_A2": 137.8, "weight": 0.5, "values": {"electron_barrier_eV": 0.821, "hole_barrier_eV": 1.317, "work_function_of_slab_underside_eV": 3.368, "vacuum_level_change_on_adding_sheet_eV": 0.785, "rigid_work_of_separation_J_per_m2": 4.293, "spacing_between_outer_planes_A": 1.978}, "largest_force_eV_per_A": 0.036, "structure_from_learned_potential": {"cell_A": [[3.959, 8.701, 0.0], [-11.878, 8.701, 0.0], [0.0, 0.0, 29.124]], "symbols": ["Sn", "Sn", "S", "S", "Sn", "Sn", "S", "S", "Sn", "Sn", "S", "S", "Sn", "Sn", "S", "S", "Sn", "Sn", "S", "S", "Sn", "Sn", "S", "S", "Sn", "Sn", "S", "S", "Sn", "Sn", "S", "S", "Y", "Y", "Y", "Y", "Y", "Y", "Y", "Y", "Y", "Y", "Y", "Y", "Y", "Y", "Y", "Y", "Y", "Y", "Y", "Y", "Y", "Y", "Y", "Y", "Y", "Y", "Y", "Y", "Y", "Y", "Y", "Y", "Y", "Y", "Y", "Y", "Y", "Y", "Y", "Y", "Y", "Y", "Y", "Y", "Y", "Y", "Y", "Y"], "positions_A": [[-15.392, 23.289, 18.231], [-13.617, 25.715, 21.534], [-14.645, 23.371, 22.017], [-13.69, 25.307, 18.846], [-14.321, 27.711, 17.987], [-12.84, 31.361, 20.713], [-15.218, 28.303, 20.158], [-14.156, 30.907, 17.189], [-12.544, 18.397, 18.485], [-10.4, 22.844, 20.781], [-10.389, 19.518, 20.173], [-9.91, 21.394, 17.16], [-11.585, 23.53, 18.196], [-9.357, 26.723, 21.474], [-11.193, 25.014, 22.019], [-9.202, 24.813, 16.968], [-11.46, 28.2, 18.026], [-9.386, 29.969, 21.232], [-11.75, 28.979, 20.533], [-9.396, 30.397, 18.586], [-9.444, 15.266, 18.348], [-5.493, 17.388, 20.026], [-8.146, 16.704, 20.005], [-5.675, 17.178, 17.333], [-8.404, 19.211, 18.663], [-5.104, 21.29, 19.694], [-6.699, 19.615, 20.668], [-5.577, 20.72, 17.203], [-8.05, 24.314, 19.735], [-5.411, 26.694, 21.972], [-7.417, 25.095, 22.124], [-6.113, 26.294, 17.048], [0.711, 7.25, 15.281], [0.214, 3.656, 15.654], [0.091, 0.053, 15.643], [-2.252, 9.431, 15.525], [-2.639, 5.841, 15.285], [-2.977, 2.172, 15.476], [-5.221, 11.632, 15.536], [-5.546, 7.859, 15.937], [-5.91, 4.322, 15.832], [-8.269, 13.778, 15.598], [-8.534, 10.163, 15.546], [-8.898, 6.519, 15.541], [-0.55, 5.559, 12.629], [-0.88, 1.934, 12.629], [2.75, 7.009, 12.629], [-3.519, 7.734, 12.629], [-3.849, 4.109, 12.629], [-0.22, 9.185, 12.629], [-6.489, 9.91, 12.629], [-6.819, 6.284, 12.629], [-3.19, 11.36, 12.629], [-9.458, 12.085, 12.629], [-9.788, 8.46, 12.629], [-6.159, 13.535, 12.629], [0.66, 7.251, 9.754], [0.33, 3.626, 9.754], [0.0, 0.0, 9.754], [-2.31, 9.426, 9.754], [-2.64, 5.801, 9.754], [-2.97, 2.175, 9.754], [-5.279, 11.602, 9.754], [-5.609, 7.976, 9.754], [-5.939, 4.351, 9.754], [-8.249, 13.777, 9.754], [-8.578, 10.152, 9.754], [-8.908, 6.526, 9.754], [-0.55, 5.559, 7.0], [-0.88, 1.934, 7.0], [2.75, 7.009, 7.0], [-3.519, 7.734, 7.0], [-3.849, 4.109, 7.0], [-0.22, 9.185, 7.0], [-6.489, 9.91, 7.0], [-6.819, 6.284, 7.0], [-3.19, 11.36, 7.0], [-9.458, 12.085, 7.0], [-9.788, 8.46, 7.0], [-6.159, 13.535, 7.0]]}, "structure_after_dft": {"cell_A": [[3.959, 8.701, 0.0], [-11.878, 8.701, 0.0], [0.0, 0.0, 29.124]], "symbols": ["Sn", "Sn", "S", "S", "Sn", "Sn", "S", "S", "Sn", "Sn", "S", "S", "Sn", "Sn", "S", "S", "Sn", "Sn", "S", "S", "Sn", "Sn", "S", "S", "Sn", "Sn", "S", "S", "Sn", "Sn", "S", "S", "Y", "Y", "Y", "Y", "Y", "Y", "Y", "Y", "Y", "Y", "Y", "Y", "Y", "Y", "Y", "Y", "Y", "Y", "Y", "Y", "Y", "Y", "Y", "Y", "Y", "Y", "Y", "Y", "Y", "Y", "Y", "Y", "Y", "Y", "Y", "Y", "Y", "Y", "Y", "Y", "Y", "Y", "Y", "Y", "Y", "Y", "Y", "Y"], "positions_A": [[-15.382, 23.578, 18.244], [-13.627, 25.755, 21.613], [-14.699, 23.422, 21.993], [-13.671, 25.415, 18.912], [-14.371, 27.787, 17.945], [-12.892, 31.446, 20.639], [-15.3, 28.285, 20.151], [-14.121, 30.951, 17.222], [-12.572, 18.43, 18.638], [-10.399, 22.902, 20.672], [-10.506, 19.565, 20.139], [-9.993, 21.465, 17.199], [-11.625, 23.702, 18.13], [-9.455, 26.797, 21.662], [-11.222, 24.966, 22.017], [-9.145, 24.858, 16.912], [-11.484, 28.257, 18.034], [-9.414, 30.067, 21.181], [-11.794, 29.061, 20.467], [-9.466, 30.589, 18.56], [-9.43, 15.35, 18.22], [-5.533, 17.49, 20.085], [-8.22, 16.791, 19.99], [-5.75, 17.23, 17.379], [-8.436, 19.235, 18.72], [-5.135, 21.356, 19.745], [-6.775, 19.681, 20.749], [-5.558, 20.728, 17.243], [-8.039, 24.401, 19.678], [-5.519, 26.752, 21.959], [-7.509, 25.118, 22.091], [-6.119, 26.342, 17.051], [0.758, 7.227, 15.271], [0.18, 3.68, 15.788], [0.082, 0.071, 15.663], [-2.278, 9.462, 15.603], [-2.637, 5.877, 15.24], [-3.025, 2.217, 15.534], [-5.2, 11.702, 15.5], [-5.534, 7.963, 15.804], [-5.9, 4.383, 15.907], [-8.26, 13.774, 15.606], [-8.543, 10.15, 15.524], [-8.901, 6.568, 15.536], [-0.55, 5.559, 12.633], [-0.88, 1.934, 12.633], [2.75, 7.009, 12.633], [-3.519, 7.734, 12.633], [-3.849, 4.109, 12.633], [-0.22, 9.185, 12.633], [-6.489, 9.91, 12.633], [-6.819, 6.284, 12.633], [-3.19, 11.36, 12.633], [-9.458, 12.085, 12.633], [-9.788, 8.46, 12.633], [-6.159, 13.535, 12.633], [0.66, 7.251, 9.775], [0.33, 3.626, 9.775], [0.0, 0.0, 9.775], [-2.31, 9.426, 9.775], [-2.64, 5.801, 9.775], [-2.97, 2.175, 9.775], [-5.279, 11.602, 9.775], [-5.609, 7.976, 9.775], [-5.939, 4.351, 9.775], [-8.249, 13.777, 9.775], [-8.578, 10.152, 9.775], [-8.908, 6.526, 9.775], [-0.55, 5.559, 6.97], [-0.88, 1.934, 6.97], [2.75, 7.009, 6.97], [-3.519, 7.734, 6.97], [-3.849, 4.109, 6.97], [-0.22, 9.185, 6.97], [-6.489, 9.91, 6.97], [-6.819, 6.284, 6.97], [-3.19, 11.36, 6.97], [-9.458, 12.085, 6.97], [-9.788, 8.46, 6.97], [-6.159, 13.535, 6.97]]}}, {"contact_thickness": "5 planes", "contact_strains": [0.0048, -0.0194], "area_A2": 137.8, "weight": 0.5, "values": {"electron_barrier_eV": 0.814, "hole_barrier_eV": 1.324, "work_function_of_slab_underside_eV": 3.366, "vacuum_level_change_on_adding_sheet_eV": 0.776, "rigid_work_of_separation_J_per_m2": 4.299, "spacing_between_outer_planes_A": 1.983}, "largest_force_eV_per_A": 0.024, "structure_from_learned_potential": {"cell_A": [[3.959, 8.701, 0.0], [-11.878, 8.701, 0.0], [0.0, 0.0, 31.983]], "symbols": ["Sn", "Sn", "S", "S", "Sn", "Sn", "S", "S", "Sn", "Sn", "S", "S", "Sn", "Sn", "S", "S", "Sn", "Sn", "S", "S", "Sn", "Sn", "S", "S", "Sn", "Sn", "S", "S", "Sn", "Sn", "S", "S", "Y", "Y", "Y", "Y", "Y", "Y", "Y", "Y", "Y", "Y", "Y", "Y", "Y", "Y", "Y", "Y", "Y", "Y", "Y", "Y", "Y", "Y", "Y", "Y", "Y", "Y", "Y", "Y", "Y", "Y", "Y", "Y", "Y", "Y", "Y", "Y", "Y", "Y", "Y", "Y", "Y", "Y", "Y", "Y", "Y", "Y", "Y", "Y", "Y", "Y", "Y", "Y", "Y", "Y", "Y", "Y", "Y", "Y", "Y", "Y"], "positions_A": [[-15.385, 23.252, 21.11], [-13.576, 25.717, 24.393], [-14.611, 23.376, 24.892], [-13.689, 25.29, 21.71], [-14.309, 27.691, 20.856], [-12.807, 31.364, 23.607], [-15.207, 28.29, 23.027], [-14.158, 30.92, 20.062], [-12.569, 18.421, 21.326], [-10.377, 22.832, 23.658], [-10.345, 19.518, 23.068], [-9.9, 21.397, 20.043], [-11.571, 23.511, 21.075], [-9.3, 26.719, 24.32], [-11.154, 25.019, 24.862], [-9.209, 24.832, 19.839], [-11.462, 28.221, 20.901], [-9.358, 29.966, 24.113], [-11.729, 28.979, 23.425], [-9.368, 30.369, 21.464], [-9.434, 15.271, 21.213], [-5.434, 17.406, 22.91], [-8.118, 16.707, 22.864], [-5.641, 17.174, 20.214], [-8.377, 19.198, 21.553], [-5.084, 21.298, 22.573], [-6.668, 19.609, 23.55], [-5.564, 20.72, 20.086], [-8.04, 24.319, 22.596], [-5.37, 26.677, 24.852], [-7.382, 25.079, 24.983], [-6.101, 26.304, 19.921], [0.712, 7.267, 18.158], [0.226, 3.66, 18.539], [0.112, 0.049, 18.535], [-2.26, 9.44, 18.38], [-2.634, 5.843, 18.162], [-2.967, 2.18, 18.351], [-5.221, 11.636, 18.409], [-5.544, 7.843, 18.822], [-5.898, 4.32, 18.708], [-8.267, 13.776, 18.467], [-8.522, 10.164, 18.418], [-8.884, 6.513, 18.42], [-0.55, 5.559, 15.506], [-0.88, 1.934, 15.506], [2.75, 7.009, 15.506], [-3.519, 7.734, 15.506], [-3.849, 4.109, 15.506], [-0.22, 9.185, 15.506], [-6.489, 9.91, 15.506], [-6.819, 6.284, 15.506], [-3.19, 11.36, 15.506], [-9.458, 12.085, 15.506], [-9.788, 8.46, 15.506], [-6.159, 13.535, 15.506], [0.66, 7.251, 12.64], [0.33, 3.626, 12.64], [0.0, 0.0, 12.64], [-2.31, 9.426, 12.64], [-2.64, 5.801, 12.64], [-2.97, 2.175, 12.64], [-5.279, 11.602, 12.64], [-5.609, 7.976, 12.64], [-5.939, 4.351, 12.64], [-8.249, 13.777, 12.64], [-8.578, 10.152, 12.64], [-8.908, 6.526, 12.64], [-0.55, 5.559, 9.753], [-0.88, 1.934, 9.753], [2.75, 7.009, 9.753], [-3.519, 7.734, 9.753], [-3.849, 4.109, 9.753], [-0.22, 9.185, 9.753], [-6.489, 9.91, 9.753], [-6.819, 6.284, 9.753], [-3.19, 11.36, 9.753], [-9.458, 12.085, 9.753], [-9.788, 8.46, 9.753], [-6.159, 13.535, 9.753], [0.66, 7.251, 7.0], [0.33, 3.626, 7.0], [0.0, 0.0, 7.0], [-2.31, 9.426, 7.0], [-2.64, 5.801, 7.0], [-2.97, 2.175, 7.0], [-5.279, 11.602, 7.0], [-5.609, 7.976, 7.0], [-5.939, 4.351, 7.0], [-8.249, 13.777, 7.0], [-8.578, 10.152, 7.0], [-8.908, 6.526, 7.0]]}, "structure_after_dft": {"cell_A": [[3.959, 8.701, 0.0], [-11.878, 8.701, 0.0], [0.0, 0.0, 31.983]], "symbols": ["Sn", "Sn", "S", "S", "Sn", "Sn", "S", "S", "Sn", "Sn", "S", "S", "Sn", "Sn", "S", "S", "Sn", "Sn", "S", "S", "Sn", "Sn", "S", "S", "Sn", "Sn", "S", "S", "Sn", "Sn", "S", "S", "Y", "Y", "Y", "Y", "Y", "Y", "Y", "Y", "Y", "Y", "Y", "Y", "Y", "Y", "Y", "Y", "Y", "Y", "Y", "Y", "Y", "Y", "Y", "Y", "Y", "Y", "Y", "Y", "Y", "Y", "Y", "Y", "Y", "Y", "Y", "Y", "Y", "Y", "Y", "Y", "Y", "Y", "Y", "Y", "Y", "Y", "Y", "Y", "Y", "Y", "Y", "Y", "Y", "Y", "Y", "Y", "Y", "Y", "Y", "Y"], "positions_A": [[-15.388, 23.548, 21.107], [-13.628, 25.744, 24.466], [-14.696, 23.41, 24.855], [-13.679, 25.402, 21.765], [-14.376, 27.787, 20.809], [-12.891, 31.427, 23.505], [-15.293, 28.285, 23.017], [-14.124, 30.941, 20.088], [-12.566, 18.422, 21.475], [-10.396, 22.888, 23.546], [-10.503, 19.557, 23.006], [-9.995, 21.454, 20.064], [-11.617, 23.684, 20.999], [-9.45, 26.777, 24.497], [-11.222, 24.96, 24.88], [-9.143, 24.848, 19.788], [-11.484, 28.249, 20.892], [-9.412, 30.056, 24.046], [-11.791, 29.043, 23.332], [-9.459, 30.572, 21.426], [-9.424, 15.35, 21.091], [-5.527, 17.482, 22.946], [-8.213, 16.787, 22.858], [-5.749, 17.223, 20.241], [-8.434, 19.231, 21.586], [-5.133, 21.351, 22.609], [-6.768, 19.674, 23.614], [-5.56, 20.728, 20.108], [-8.036, 24.388, 22.547], [-5.514, 26.748, 24.826], [-7.501, 25.108, 24.958], [-6.113, 26.336, 19.916], [0.753, 7.233, 18.129], [0.18, 3.678, 18.646], [0.081, 0.064, 18.515], [-2.274, 9.446, 18.458], [-2.636, 5.869, 18.105], [-3.016, 2.21, 18.382], [-5.202, 11.694, 18.361], [-5.535, 7.953, 18.687], [-5.896, 4.37, 18.767], [-8.259, 13.772, 18.467], [-8.549, 10.147, 18.386], [-8.9, 6.562, 18.398], [-0.55, 5.559, 15.501], [-0.88, 1.934, 15.501], [2.75, 7.009, 15.501], [-3.519, 7.734, 15.501], [-3.849, 4.109, 15.501], [-0.22, 9.185, 15.501], [-6.489, 9.91, 15.501], [-6.819, 6.284, 15.501], [-3.19, 11.36, 15.501], [-9.458, 12.085, 15.501], [-9.788, 8.46, 15.501], [-6.159, 13.535, 15.501], [0.66, 7.251, 12.66], [0.33, 3.626, 12.66], [0.0, 0.0, 12.66], [-2.31, 9.426, 12.66], [-2.64, 5.801, 12.66], [-2.97, 2.175, 12.66], [-5.279, 11.602, 12.66], [-5.609, 7.976, 12.66], [-5.939, 4.351, 12.66], [-8.249, 13.777, 12.66], [-8.578, 10.152, 12.66], [-8.908, 6.526, 12.66], [-0.55, 5.559, 9.788], [-0.88, 1.934, 9.788], [2.75, 7.009, 9.788], [-3.519, 7.734, 9.788], [-3.849, 4.109, 9.788], [-0.22, 9.185, 9.788], [-6.489, 9.91, 9.788], [-6.819, 6.284, 9.788], [-3.19, 11.36, 9.788], [-9.458, 12.085, 9.788], [-9.788, 8.46, 9.788], [-6.159, 13.535, 9.788], [0.66, 7.251, 6.982], [0.33, 3.626, 6.982], [0.0, 0.0, 6.982], [-2.31, 9.426, 6.982], [-2.64, 5.801, 6.982], [-2.97, 2.175, 6.982], [-5.279, 11.602, 6.982], [-5.609, 7.976, 6.982], [-5.939, 4.351, 6.982], [-8.249, 13.777, 6.982], [-8.578, 10.152, 6.982], [-8.908, 6.526, 6.982]]}}], "notes_on_the_results": {"notes": ["in the first cell, the atoms of the sheet's lowest plane lie from 1.33 to 3.33 Å over the contact's top plane, and the barriers are means over places that differ by up to 0.50 eV", "in the second cell, the atoms of the sheet's lowest plane lie from 1.35 to 3.32 Å over the contact's top plane, and the barriers are means over places that differ by up to 0.50 eV", "a bond in the sheet has changed by over 10%, so the barriers only say where the free sheet's edges would lie"]}, "run_times": ["starting structure from the learned potential PET-MAD, 2 runs (80 to 92 atoms): 92 to 132 s each on 16 vCPUs (AMD EPYC).", "r²SCAN+rVV10 relaxation in our DFT code, 2 runs (80 to 92 atoms): 668 to 1,082 s each on 16 vCPUs (AMD EPYC).", "r²SCAN+rVV10 single point in our DFT code, 2 runs (80 to 92 atoms): 169 to 189 s each on 60 vCPUs (AMD EPYC).", "r²SCAN+rVV10 single points on the whole and its two parts in our DFT code, 2 runs (80 to 92 atoms): 299 to 665 s each on 16 vCPUs (AMD EPYC, Intel Xeon)."]}